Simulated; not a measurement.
{"formula": "Sr3Ga2GeSi", "space_group": "Imm2", "property": "orbital make-up of the electronic states", "method": {"name": "r²SCAN, with Löwdin's projections of the states", "program": "our DFT code", "known_error": "In our tests on 61 crystals, our DFT code and VASP agreed within 0.05 eV on a centre and 1 point on a share nine times in ten, but another choice of orbitals often changes a share by 10 to 60% of itself, and typically moves a centre by 0.1 eV, or by 0.3 for an early metal's d and 0.7 for a metal's p."}, "notes": ["Our DFT code projects the states on free atoms' orbitals, made orthogonal by Löwdin's method, and our own script averages over energy, so counts and shares are approximate.", "A shell's centre is the mean energy of the middle 80% of its filled states, over all its element's atoms, and its marks are the means around their 10% and 90% points. Its count includes its share of the bonds, so a formally empty shell has one too.", "Energies are from the Fermi level, and states are counted down to −17 eV. A shell may have gaps between its marks, so its centre is a mean and needn't be a level. Weight in a distant band can pull a mark far out, and the centre too.", "Densities of states are of both spins, and are converged to about 5%, except beside narrow peaks and in dips. Those at the Fermi level are averaged over about 0.1 eV, so beside a steep edge they take in its tail.", "The rest of the states lies in shells that aren't named, such as most elements' outer s, or in no orbital, as between the atoms. Most metals' empty p shells aren't projected on, so their neighbours' counts and shares take in part of that weight.", "The empty d shell of Sr is projected on for the shares, and not for the counts.", "The d shell of Sr is wide enough to take in part of the neighbours' states, so its weight at the Fermi level can be too high."], "values": {"filled_shells": {"Ga 4s": {"electrons_per_atom": 1.2, "centre_eV": -6.93, "lower_mark_eV": -9.5, "upper_mark_eV": -3.4}, "Ga 4p": {"electrons_per_atom": 2.6, "centre_eV": -2.81, "lower_mark_eV": -7.8, "upper_mark_eV": -0.7}, "Ge 4s": {"electrons_per_atom": 1.5, "centre_eV": -8.35, "lower_mark_eV": -9.7, "upper_mark_eV": -4.6}, "Ge 4p": {"electrons_per_atom": 3.7, "centre_eV": -2.08, "lower_mark_eV": -4.8, "upper_mark_eV": -0.9}, "Si 3p": {"electrons_per_atom": 3.6, "centre_eV": -2.12, "lower_mark_eV": -4.8, "upper_mark_eV": -0.9}}, "states_at_the_fermi_level_per_eV_per_atom": 0.27, "mean_states_per_eV_per_atom_in_ranges_from_the_fermi_level": {"−1.5 to 0 eV": 0.45, "−0.3 to 0 eV": 0.25, "0 to 0.3 eV": 0.26, "0 to 1.5 eV": 0.47}, "shares_at_the_fermi_level_percent": {"Sr 4d": 55, "Ga 4p": 21, "Si 3p": 8, "Ge 4p": 8, "Ga 4s": 4, "the rest": 5}, "states_at_the_fermi_level_per_eV_per_atom_of_its_element": {"Sr 4d": 0.34, "Ga 4s": 0.038, "Ga 4p": 0.2, "Ge 4s": 0.002, "Ge 4p": 0.14, "Si 3p": 0.14}}, "structure": {"cell": {"a": 4.185, "b": 4.795, "c": 18.969}, "sites": [["Sr", "2a", 0, 0, 0], ["Sr", "2a", 0, 0, 0.3658], ["Sr", "2b", 0, 0.5, 0.6823], ["Ga", "2b", 0, 0.5, 0.1176], ["Ga", "2b", 0, 0.5, 0.2464], ["Ge", "2a", 0, 0, 0.822], ["Si", "2a", 0, 0, 0.5454]], "relaxed_in": "r²SCAN", "starting_structure": "a calculated one from the Open Quantum Materials Database"}, "ground_state": {"method": "r²SCAN", "program": "our DFT code", "energy_above_hull_meV_per_atom": 0, "magnetic_order": "none"}, "notes_on_the_results": {"notes": ["Within 1.5 eV of the Fermi level the density of states, per eV and atom and averaged over about 0.1 eV, is highest (0.79) at −1.25 eV. It stays above half of that from −2.83 to −0.73 eV, which reaches beyond those 1.5 eV. Within 1.5 eV of the Fermi level it is lowest (0.20) at −0.35 eV."]}, "run_times": {"this_property": ["Our DFT code, r²SCAN single point with density of states, 2 runs (7 atoms, 9×9×9 k-mesh, 16×16×16 k-mesh for the density of states): 63 to 65 s each on 16 vCPUs (AMD EPYC).", "Of these, the runs added for the analysis of the shells (methods run: r²SCAN) used 17 vCPU-minutes.", "Of these, the runs added for the analysis of the Fermi level (methods run: r²SCAN) used 17 vCPU-minutes.", "A calculation may also rest on runs that weren't added for it."]}}